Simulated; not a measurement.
{"formula": "Ge7Si9", "space_group": "P1", "property": "band gap under pressure", "method": {"name": "r²SCAN, from cells of slightly less and more volume with the shape and atoms relaxed, at 0 K", "program": "dft", "known_error": "In our tests of r²SCAN on nine mostly stiff crystals without moments, the gap's dE/d ln V was on average 1.0 eV from the measured one and its dE/dP 7 meV per GPa, though a soft crystal's error per GPa can be many times that."}, "values": {"gap_slope_with_pressure_meV_per_GPa": -17.5, "gap_slope_with_log_volume_eV": 1.51, "least_direct_gap_slope_with_log_volume_eV": 1.72, "hydrostatic_bulk_modulus_GPa": 86.0}, "structure": {"cell": {"a": 5.534, "b": 7.826, "c": 15.661, "alpha": 90, "beta": 90.01, "gamma": 90.01}, "sites": [["Ge", "1a", 0, 0, 0], ["Ge", "1a", -0.0006, 0.0019, 0.4973], ["Ge", "1a", 0.237, 0.494, 0.8713], ["Ge", "1a", 0.2389, 0.4929, 0.3722], ["Ge", "1a", 0.2396, 0.4938, 0.1248], ["Ge", "1a", 0.2414, 0.496, 0.622], ["Ge", "1a", 0.2481, 0.001, 0.8713], ["Ge", "1a", 0.4939, 0.7503, 0.1257], ["Ge", "1a", 0.4915, 0.7506, 0.3711], ["Ge", "1a", 0.4982, 0.7458, 0.87], ["Ge", "1a", 0.7371, 0.2505, 0.9983], ["Ge", "1a", 0.7436, 0.7462, 0.4991], ["Ge", "1a", 0.7485, 0.7449, 0.9983], ["Ge", "1a", 0.9903, 0.9987, 0.7445], ["Si", "1a", 0.2441, 0.0021, 0.3708], ["Si", "1a", 0.2446, 0.0013, 0.1263], ["Si", "1a", 0.2518, 0.9991, 0.622], ["Si", "1a", 0.491, 0.7489, 0.6234], ["Si", "1a", 0.4927, 0.2452, 0.1258], ["Si", "1a", 0.4964, 0.2449, 0.3727], ["Si", "1a", 0.4963, 0.2463, 0.622], ["Si", "1a", 0.497, 0.2494, 0.8699], ["Si", "1a", 0.7398, 0.2489, 0.4976], ["Si", "1a", 0.74, 0.2506, 0.7458], ["Si", "1a", 0.7417, 0.2463, 0.2486], ["Si", "1a", 0.7439, 0.7447, 0.7443], ["Si", "1a", 0.7515, 0.749, 0.2488], ["Si", "1a", 0.984, 0.4956, 0.2483], ["Si", "1a", 0.986, 0.4966, 0.7459], ["Si", "1a", 0.9885, 0.4937, 0.4974], ["Si", "1a", 0.994, 0, 0.2485], ["Si", "1a", 0.9952, 0.4954, 0.9986]], "relaxed_in": "r²SCAN", "starting_structure": "a calculated one from the Open Quantum Materials Database"}, "ground_state": {"method": "r²SCAN", "program": "dft", "energy_above_hull_meV_per_atom": 8, "band_gap_eV": 0.7, "magnetic_order": "none"}, "notes_on_the_results": {"notes": ["With 2% less and more volume (steps of 0.02 in ln V), and the shape and atoms relaxed, the pressure changes by +1.80 and −1.64 GPa, which is a bulk modulus of 86.0 GPa. Each 1% of volume changes a by 0.33%, b by 0.34% and c by 0.34%, and the angles too.", "The r²SCAN gap changes by −31 meV when squeezed and by +29 meV when stretched, so dE/d ln V is 1.51 eV and dE/dP is −17.5 meV per GPa.", "The least direct gap changes by −35 meV when squeezed and by +33 meV when stretched, so its dE/d ln V is 1.72 eV and its dE/dP is −19.9 meV per GPa.", "The remaining notes are on the crystal's structure and ground state.", "At its size, the gap in r²SCAN is typically 20 to 40% too narrow, by our tests, and can be under half the real one."]}, "run_times": {"this_property": ["r²SCAN relaxation in a fixed cell, 9 runs (32 atoms, 60 k-points): from 50 s (1 step) to 2.1 min (4 steps) on 16 vCPUs, summing to 13 min.", "r²SCAN single point with band energies, 3 runs (32 atoms, 32 k-points, bands at 59 k-points): 39 to 52 s each on 16 vCPUs (AMD EPYC), summing to 2.3 min.", "Together these used 4.1 vCPU-hours."]}}